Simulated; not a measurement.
{"formula": "Ag2TiV2Se6", "space_group": "C2/m", "property": "electric field gradients and quadrupole couplings", "method": {"name": "r²SCAN", "program": "dft", "known_error": "In our tests on 74 crystals, none a known magnet or with a U, 83 quadrupole couplings lay typically 10% from the measured ones, but small ones can be far off, and in four salts with nearly degenerate d orbitals Fe's Mössbauer splittings were mostly 1.6 to 3 times too large."}, "notes": ["The gradients are for atoms at rest. Vzz is the tensor's principal value of largest size. A coupling is the size of eQVzz/h, for the isotope's tabulated quadrupole moment Q (Stone, IAEA, INDC(NDS)-0833, 2021). A site's number counts its element's sites in the structure's order.", "The gradients are those of the magnetic state, whose order, uneven filling of the orbitals or slight distortion can give a site a gradient or an asymmetry that the structure's symmetry forbids. Where it makes a site's atoms differ, the largest is given. An NQR line leaves out the hyperfine field of that order, which would split it.", "The remaining notes are on the crystal's structure and ground state.", "Without a U, r²SCAN can turn an insulating sulfide or selenide with moments into a metal, as r²SCAN did GaV₄S₈ in our tests, though most such metals had no gap in HSE06 either.", "r²SCAN can give a metal moments that are too large, or that the real one lacks, and can choose the wrong order."], "caution": "Some of these results are doubtful; see the notes after them.", "structure": {"cell": {"a": 6.318, "b": 10.93, "c": 6.697, "beta": 92.8}, "sites": [["Ag", "4g", 0, 0.3282, 0], ["Ti", "2c", 0, 0, 0.5], ["V", "4h", 0, 0.3497, 0.5], ["Se", "4i", 0.317, 0, 0.2665], ["Se", "8j", 0.1707, 0.1675, 0.7149]], "relaxed_in": "r²SCAN", "starting_structure": "a calculated one from the Alexandria database"}, "values": {"sites": {"Ag": {"Vzz_1e21_V_per_m2": -3.52, "asymmetry": 0.8}, "Ti": {"Vzz_1e21_V_per_m2": 2.59, "asymmetry": 0.27, "isotope": "49Ti", "quadrupole_coupling_size_MHz": 15.5, "highest_NQR_line_MHz": 3.29}, "V": {"Vzz_1e21_V_per_m2": -2.84, "asymmetry": 0.08, "Vzz_axis": "at 68° to its shortest bond (to Se)", "isotope": "51V", "quadrupole_coupling_size_MHz": 3.57, "highest_NQR_line_MHz": 0.764}, "Se1": {"Vzz_1e21_V_per_m2": -8.12, "asymmetry": 0.45}, "Se2": {"Vzz_1e21_V_per_m2": -6.62, "asymmetry": 0.65}}}, "ground_state": {"method": "r²SCAN", "program": "dft", "energy_above_hull_meV_per_atom": 36, "magnetic_order": "ferromagnetic", "kind_of_order_is_decided_in_this_method": false}, "notes_on_the_results": {"notes": ["By Löwdin's projections, V's d orbitals hold 3.73 electrons, and dxy + dx²−y² − (dxz + dyz)/2 − dz² is −0.19, with z along the axis of Vzz. These counts move charge from anions to cations, so they compare only between sites with like neighbours, and to about 0.03 electron. A positive imbalance makes Vzz more positive, but uneven p orbitals, which aren't counted, often outweigh it.", "At Ag, Ti, Se1 and Se2, a coarser mesh of k-points may change the gradient by up to a quarter, or by 0.04 × 10²¹ V/m² where it is small.", "The remaining notes are on the crystal's structure and ground state.", "The magnetic order is undecided, since the lowest states are too close to rank with confidence."]}, "run_times": {"this_property": ["r²SCAN single point with electric field gradients, 2 runs (11 atoms, spin-polarised): 55 s (384 k-points) and 2.2 min (896 k-points) on 16 vCPUs.", "r²SCAN single point (11 atoms, 384 k-points, spin-polarised): 1.7 min on 16 vCPUs (Intel Xeon).", "Together these used 77 vCPU-minutes."]}}